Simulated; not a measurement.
{"reaction": "Ir(acac)(chd) → Ir(acac) + chd", "what": "Loss of chd from (acetylacetonato)(1,3-cyclohexadiene)iridium as a neutral molecule, in the gas", "ligands": {"acac": "acetylacetonato", "chd": "1,3-cyclohexadiene"}, "about": "Each species is calculated as one uncharged molecule in vacuum, in its lowest form found, whatever its form in a real solid, liquid or vapour. Molecules are chosen to fill series, and some have never been made.", "series": ["Loss of chd from M(acac)(chd) as a neutral molecule, in the gas", "Loss of L from Ir(acac)L as a neutral molecule, in the gas", "Loss of chd from Ir(chd)Z as a neutral molecule, in the gas"], "method": {"program": "The DFT code, in Gaussian basis sets, with all electrons and scalar relativity (X2C).", "structures": "Shapes, conformers and spins were searched with the learned potential OrbMol-v2. The lowest few of each spin were then relaxed in PBE0-D3(BJ), which also gave the harmonic vibrations. That used x2c-TZVPPall on C and H, and the energies' basis on other atoms.", "energies": "Single points on those structures, each with a search for lower electronic states, in x2c-TZVPPall (quadruple zeta from K on) with added diffuse functions, and with no counterpoise correction. Open shells are unrestricted, and so is a singlet where that lowers it. Each species has the spin that is lowest in ωB97M-V, which is the main method. ωB97M(2) is a double hybrid. Its second-order term can fail badly for a partly filled d shell, above all in the first row.", "CCSD(T)": "On restricted Hartree–Fock orbitals, in x2c-TZVPPall, plus MP2's change on going to x2c-QZVPPall with added diffuse functions. Hf to Hg instead have cc-pwCVTZ-PP and cc-pwCVQZ-PP, with core potentials. The valence is correlated, with any shells just under it, and the rest is frozen. It isn't extrapolated to a complete basis.", "thermal_terms": "An ideal gas at 1 bar, of rigid rotors with PBE0-D3(BJ)'s unscaled harmonic vibrations. The entropy of modes under about 100 cm⁻¹ is damped by Grimme's formula. Only one conformer counts, so entropies and free energies of floppy molecules are rough. All the methods share these terms, and the spin–orbit shift.", "charges_and_bond_orders": "Intrinsic charges and spin populations come from the DFT code's own form of intrinsic atomic orbitals, and bond orders are Wiberg–Mayer indices in similar orbitals.", "spin_orbit_coupling": "Its shift is that of self-consistent two-component PBE0, in a triple-zeta basis with spin–orbit core potentials on heavy atoms. A light degenerate radical has its first-order lowering instead, and a free F, Cl or Br atom has its hydride's shift plus that lowering (an atom's from the DFT code's built-in PBE atom)."}, "check_against_measurements": "This reaction counts as unchecked, as the check had too few cases like it. On 25 measured binding enthalpies of neutral ligands (mostly CO on transition metals, and amines and ethers on group 13), ωB97M-V is off by a mean of 13 kJ/mol (12%), and misses the marks that were set beforehand.", "check_of_the_search": "Of 139 random reactions that were searched again, with 2.5 times the effort and other random starts, 0 of 263 species and 2 of 32 saddles came out over 4 kJ/mol lower. The largest fall in a barrier was 41 kJ/mol (13%). The reaction enthalpies moved by a mean of 0.1 kJ/mol (0.04%). That leaves out 1 whose repeat hadn't ended.", "products_less_reactants": {"enthalpy_at_298_K_kJ_per_mol": {"ωB97M-V": 401.3, "PBE0-D3(BJ)": 412.6, "r²SCAN-D4": 411.5, "ωB97M(2)": 436.4, "CCSD(T)": 416.9}, "agreement": "The 5 values agree on its sign. They span 35 kJ/mol, or 9% of ωB97M-V's.", "its_parts_kJ_per_mol": {"ωB97M-V electronic energy": 418.5, "spin–orbit shift": -10.9, "PBE0-D3(BJ) zero-point energy": -7.4, "heating to 298 K": 1.1}, "PBE0-D3(BJ)_entropy_at_298_K_J_per_mol_K": 196, "ωB97M-V_Gibbs_energy_at_1_bar_kJ_per_mol": {"298 K": 343, "500 K": 302, "700 K": 261}, "D3(BJ)_dispersion's_part_of_PBE0's_value_kJ_per_mol": 16.4}, "the_broken_bond_in_PBE0-D3(BJ)": {"ligand": "chd", "binds": "by 4 of its 4 possible donor atoms", "distances_Å": {"Ir–C": [2.069, 2.069, 2.102, 2.103]}, "sum_of_those_bonds'_orders": 2.21, "ligand's_intrinsic_charge_e": -0.21, "ligand's_Bader_charge_e": -0.14, "electronic_energy_to_part_the_unrelaxed_fragments_kJ_per_mol": 638, "their_relaxation_afterwards_kJ_per_mol": {"the rest": -49, "the ligand": -159}}, "ceilings_on_the_rate": {"method": "A rough ceiling, as no path was searched: the equilibrium constant, times the rate at which the two products would rejoin if every collision of hard spheres 5 Å across did so, and at most kT/h. A barrier to rejoining, a change of spin or the need to line up makes the real rate lower, perhaps by powers of ten. It's the forward rate alone, in the high-pressure limit, so a small molecule at a reactor's pressure can be far slower, and a surface far faster. The rates aren't checked against measurements, and an error of 10 kJ/mol changes one 8-fold at 300 °C. The methods share their entropies, whose error can be tenfold too, and isn't in the spread.", "200 °C": {"log10_of_the_rate_per_s": {"ωB97M-V": -24.2, "PBE0-D3(BJ)": -25.5, "r²SCAN-D4": -25.3, "ωB97M(2)": -28.1, "CCSD(T)": -25.9}, "spread_across_methods_in_powers_of_ten": 3.9, "in_ωB97M-V": {"set_by": "the products' parting", "ΔH_kJ_per_mol": 399, "log10_of_the_prefactor_of_exp(−ΔH/RT)_per_s": 19.9}}, "300 °C": {"log10_of_the_rate_per_s": {"ωB97M-V": -16.5, "PBE0-D3(BJ)": -17.5, "r²SCAN-D4": -17.4, "ωB97M(2)": -19.7, "CCSD(T)": -17.9}, "spread_across_methods_in_powers_of_ten": 3.2, "in_ωB97M-V": {"set_by": "the products' parting", "ΔH_kJ_per_mol": 398, "log10_of_the_prefactor_of_exp(−ΔH/RT)_per_s": 19.8}}, "400 °C": {"log10_of_the_rate_per_s": {"ωB97M-V": -11.0, "PBE0-D3(BJ)": -11.9, "r²SCAN-D4": -11.8, "ωB97M(2)": -13.8, "CCSD(T)": -12.3}, "spread_across_methods_in_powers_of_ten": 2.7, "in_ωB97M-V": {"set_by": "the products' parting", "ΔH_kJ_per_mol": 397, "log10_of_the_prefactor_of_exp(−ΔH/RT)_per_s": 19.7}}}, "species": [{"species": "Ir(acac)(chd)", "name": "(acetylacetonato)(1,3-cyclohexadiene)iridium", "formula": "C11H15IrO2", "spin": "singlet", "spins_tried": ["singlet", "triplet"], "starts_relaxed": {"by the learned potential": 54, "by DFT, until clearly higher": 2}, "in_PBE0-D3(BJ)": {"bonds_to_the_centre": [{"ligand": "acac", "count": 1, "binds": "by 2 of its 2 possible donor atoms", "distances_Å": {"Ir–O": [2.03, 2.03]}, "sum_of_those_bonds'_orders": 0.78, "ligand's_intrinsic_charge_e": -0.49}, {"ligand": "chd", "count": 1, "binds": "by 4 of its 4 possible donor atoms", "distances_Å": {"Ir–C": [2.069, 2.069, 2.102, 2.103]}, "sum_of_those_bonds'_orders": 2.21, "ligand's_intrinsic_charge_e": -0.21}], "angles_degrees": {"O–Ir–O": [88], "O–Ir–chd": [136]}, "centre's_charge_e": {"intrinsic": 0.69, "Bader": 0.77}, "dipole_moment_D": 1.6, "highest_filled_level_eV": -5.8, "orbital_gap_eV": 4.62, "zero_point_energy_kJ_per_mol": 627.4, "entropy_at_298_K_J_per_mol_K": 499, "strongest_harmonic_infrared_bands_[cm⁻¹,km/mol]": [[1444, 116], [1473, 71], [1585, 388], [1628, 450], [3038, 95]], "atoms_Å": "Ir 0.000 0.000 0.000; C -3.749 0.143 -2.137; C -2.811 0.210 -0.971; O -1.594 -0.016 -1.256; C -3.310 0.488 0.301; C -2.545 0.514 1.466; C -3.211 0.758 2.785; O -1.290 0.332 1.531; H -3.703 -0.856 -2.576; H -4.776 0.365 -1.856; H -3.421 0.847 -2.904; H -4.373 0.654 0.396; H -4.283 0.920 2.684; H -3.034 -0.096 3.440; H -2.756 1.629 3.261; C 2.005 -2.017 0.807; C 1.846 -2.201 -0.707; C 1.315 -0.939 -1.346; C 1.798 0.339 -0.965; C 1.951 0.511 0.459; C 1.590 -0.626 1.224; H 1.388 -2.740 1.345; H 3.039 -2.201 1.122; H 2.799 -2.474 -1.175; H 1.154 -3.018 -0.921; H 0.976 -1.038 -2.373; H 1.890 1.176 -1.645; H 2.162 1.484 0.887; H 1.475 -0.470 2.293"}}, {"species": "Ir(acac)", "name": "(acetylacetonato)iridium", "formula": "C5H7IrO2", "spin": "singlet", "spins_tried": ["singlet", "triplet", "quintet"], "starts_relaxed": {"by the learned potential": 38, "by DFT, until clearly higher": 3}, "in_PBE0-D3(BJ)": {"bonds_to_the_centre": [{"ligand": "acac", "count": 1, "binds": "by 2 of its 2 possible donor atoms", "distances_Å": {"Ir–O": [1.887, 1.887]}, "sum_of_those_bonds'_orders": 1.48, "ligand's_intrinsic_charge_e": -0.31}], "angles_degrees": {"O–Ir–O": [103]}, "centre's_charge_e": {"intrinsic": 0.31, "Bader": 0.53}, "dipole_moment_D": 2.48, "highest_filled_level_eV": -5.35, "orbital_gap_eV": 3.79, "zero_point_energy_kJ_per_mol": 297.9, "entropy_at_298_K_J_per_mol_K": 392, "strongest_harmonic_infrared_bands_[cm⁻¹,km/mol]": [[687, 45], [1444, 71], [1464, 74], [1550, 52], [1571, 272]], "atoms_Å": "Ir 0.000 0.000 0.000; C -3.133 1.361 -2.302; C -2.301 1.014 -1.110; O -1.164 0.491 -1.402; C -2.768 1.259 0.183; C -2.140 1.004 1.403; C -2.813 1.340 2.694; O -0.975 0.481 1.543; H -4.083 1.803 -2.012; H -3.323 0.464 -2.894; H -2.591 2.063 -2.940; H -3.749 1.708 0.247; H -2.928 0.437 3.298; H -3.792 1.784 2.531; H -2.195 2.036 3.264"}}, {"species": "chd", "name": "1,3-cyclohexadiene", "formula": "C6H8", "smiles": "C1=CCCC=C1", "spin": "singlet"}], "run_times": ["search over shapes, conformers and spins, with the learned potential OrbMol-v2, 3 runs (14 to 29 atoms): 26 to 290 s each on 4 vCPUs (AMD EPYC).", "PBE0-D3(BJ) relaxations and vibrations, in the DFT code (29 atoms): 426 s on 16 vCPUs (AMD EPYC).", "single points in four functionals, with PBE0's charges and bond orders, in the DFT code (29 atoms): 382 s on 16 vCPUs (AMD EPYC).", "PBE0-D3(BJ) relaxations and vibrations, in the DFT code (15 atoms): 631 s on 8 vCPUs (AMD EPYC).", "single points in four functionals, with PBE0's charges and bond orders, in the DFT code (15 atoms): 753 s on 8 vCPUs (AMD EPYC).", "PBE0-D3(BJ) relaxations and vibrations, in the DFT code (14 atoms): 26 s on 4 vCPUs (AMD EPYC).", "single points in four functionals, with PBE0's charges and bond orders, in the DFT code (14 atoms): 58 s on 4 vCPUs (AMD EPYC).", "PBE0 single points without and with spin–orbit coupling, in the DFT code (29 atoms): 25 s on 16 vCPUs (AMD EPYC).", "CCSD(T) in a triple-zeta basis, and MP2 in a quadruple-zeta one, in the DFT code (29 atoms): 110 s on one H200.", "PBE0 single points without and with spin–orbit coupling, in the DFT code (15 atoms): 37 s on 8 vCPUs (AMD EPYC).", "CCSD(T) in a triple-zeta basis, and MP2 in a quadruple-zeta one, in the DFT code, 2 runs (14 to 15 atoms): 39 to 422 s each on 16 vCPUs (AMD EPYC).", "PBE0 single points without and with spin–orbit coupling, in the DFT code (14 atoms): 6 s on 4 vCPUs (AMD EPYC).", "PBE0-D3(BJ) single points of the two unrelaxed fragments, in the DFT code (15 atoms): 108 s on 8 vCPUs (AMD EPYC)."]}